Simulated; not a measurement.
{"formula": "Y3ScAl4", "space_group": "P4/mmm", "property": "surface energy and work function", "of": {"face": "(1 0 0)", "terminations": ["4 Al, with Y3Sc at 1.77 Å beneath it as cut", "Y3Sc, with 4 Al at 1.77 Å beneath it as cut"]}, "method": {"name": "r²SCAN on a slab", "program": "dft", "known_error": "In our r²SCAN tests, work functions were 0.2 eV too low on average and up to 0.7 (37 faces of 16 crystals), and five elements' mean surface energies within 21% of measurement; compounds' are untested."}, "notes": ["The surface stress is rough: in our test on one face of a metal, it went from 0.8 to 1.9 N/m with the mesh and the thickness.", "The cut breaks 23.8 Y–Al (3.11 to 3.14 Å), 7.9 Sc–Al (2.93 Å), 5.9 Y–Y (3.54 Å) and 2.0 Sc–Sc (3.54 Å) bonds per nm², for the two new faces together.", "The slab's two sides differ, so its energy and stress are their means, and any pair of numbers is in the order of the terminations.", "The slab is bare and stoichiometric. A learned potential (PET-OMat) chose its cut and starting positions, from which r²SCAN relaxed it, with its middle held. A reconstruction may have been missed, and no other thickness was tried."], "structure": {"cell": {"a": 3.537, "c": 14.27}, "sites": [["Y", "1a", 0, 0, 0], ["Y", "2g", 0, 0, 0.2597], ["Sc", "1b", 0, 0, 0.5], ["Al", "2h", 0.5, 0.5, 0.1302], ["Al", "2h", 0.5, 0.5, 0.3925]], "relaxed_in": "r²SCAN", "starting_structure": "a calculated one from the Alexandria database", "slab": {"atoms": 24, "thickness_A": 10.6, "surface_cell": {"a": 3.54, "b": 14.27, "gamma": 90.0}}}, "values": {"mean_surface_energy_J_per_m2": 1.49, "work_function_eV": [4.03, 3.37], "mean_tensile_surface_stress_averaged_over_directions_N_per_m": 1.1, "outer_atoms_move_out_from_slab_middle_A": [{"Al": -0.15}, {"Y": 0.02, "Sc": -0.04}]}, "ground_state": {"method": "r²SCAN", "program": "dft", "energy_above_hull_meV_per_atom": 42, "magnetic_order": "none"}, "notes_on_the_results": {"notes": ["Another cut of this face gives 1.45 J/m², as the mean of its two sides."]}, "run_times": {"this_property": ["The learned potential PET-OMat, first guess at the structure, which DFT may not use (8 atoms): 12 s on 4 vCPUs (AMD EPYC).", "The learned potential PET-OMat, screening and relaxations of candidate slabs, 3 runs (at most 112 atoms): from 39 s (1 face) to 3.7 min (15 faces) on 16 vCPUs, summing to 5.0 min.", "r²SCAN relaxation in a fixed cell, 2 runs (8 atoms, 121 k-points, cell with vacuum, 4 steps): 43 to 47 s each on 4 vCPUs (AMD EPYC).", "r²SCAN relaxation in a fixed cell, 5 runs (cell with vacuum): from 39 s (24 atoms, 33 k-points, 4 steps) to 2.5 min (48 atoms, 22 k-points, 6 steps) on 16 vCPUs (Intel Xeon), summing to 6.6 min.", "r²SCAN single point, 5 runs (8 atoms): from 31 s (1,280 k-points) to 67 s (1,216 k-points) on 4 vCPUs (AMD EPYC), summing to 3.9 min.", "r²SCAN single point, 6 runs: from 47 s (16 atoms, 608 k-points) to 1.8 min (48 atoms, 32 k-points, cell with vacuum) on 16 vCPUs (Intel Xeon), summing to 6.5 min.", "Together these used 5.2 vCPU-hours.", "These runs were for 7 cuts of its faces together."]}}